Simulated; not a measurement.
{"formula": "Ti5RhIr6", "space_group": "Immm", "property": "Mössbauer parameters", "of": {"nucleus": "193Ir"}, "method": {"name": "r²SCAN", "program": "dft", "known_error": "These runs use's own PAW data, which differ from the ground state's."}, "notes": ["Spin–orbit coupling is left out, which can move the gradients at and beside Ir. In our tests it moved some heavy elements' by next to nothing, and Bi's in Bi₂Se₃ by over half."], "structure": {"cell": {"a": 4.097, "b": 7.024, "c": 12.259}, "sites": [["Ti", "2a", 0, 0, 0], ["Ti", "4i", 0, 0, 0.3601], ["Ti", "4j", 0.5, 0, 0.1841], ["Rh", "2d", 0.5, 0, 0.5], ["Ir", "4h", 0, 0.2816, 0.5], ["Ir", "8l", 0, 0.2318, 0.1684]], "relaxed_in": "r²SCAN", "starting_structure": "a guess, made by putting other elements into another crystal's structure, and relaxing or resizing it with learned potentials"}, "values": {"sites": {"Ir1": {"isomer_shift_mm_per_s": 1.02, "quadrupole_splitting_mm_per_s": -0.84, "Vzz_1e21_V_per_m2": -5.42, "asymmetry": 0.09, "Vzz_axis": "along a"}, "Ir2": {"isomer_shift_mm_per_s": 1.08, "quadrupole_splitting_mm_per_s": 1.4, "Vzz_1e21_V_per_m2": 8.28, "asymmetry": 0.79, "Vzz_axis": "at 25° to its shortest bond (to Ti)"}}, "mean_isomer_shift_mm_per_s": 1.06}, "ground_state": {"method": "r²SCAN", "program": "dft", "energy_above_hull_meV_per_atom": 12, "magnetic_order": "none"}, "notes_on_the_results": {"notes": ["The parameters are for atoms at rest. Velocities are for the γ ray of 73 keV. The splitting has the sign of eQVzz, for the ground level's tabulated quadrupole moment Q of +751 mb (Stone, IAEA, INDC(NDS)-0833, 2021). A site's number counts its element's sites in the structure's order.", "By Löwdin's projections in the DFT code, Ir1's d orbitals hold 7.99 electrons, and dxy + dx²−y² − (dxz + dyz)/2 − dz² is +0.02, with z along the axis of Vzz; Ir2's d orbitals hold 7.99 electrons, and dxy + dx²−y² − (dxz + dyz)/2 − dz² is −0.06, with z along the axis of Vzz. These counts move charge from anions to cations, so they compare only between sites with like neighbours, and to about 0.03 electron. A positive imbalance makes Vzz more positive, but uneven p orbitals, which aren't counted, often outweigh it.", "The isomer shift is against Ir metal, from the density at the nucleus by a straight line that is fitted to the measured shifts of 7 sites. So few sites make the known error itself unsure, and five of them are complex ions, which we calculated in salts of our own choice."]}, "run_times": {"this_property": ["r²SCAN single point with electric field gradients (12 atoms, 1,080 k-points): 67 s on 4 vCPUs (Intel Xeon).", "r²SCAN single point with electric field gradients on a coarser k-mesh as a check (12 atoms, 480 k-points): 64 s on 4 vCPUs (Intel Xeon).", "r²SCAN single point (12 atoms, 480 k-points): 41 s on 4 vCPUs (AMD EPYC).", "Together these used 11 vCPU-minutes."]}}